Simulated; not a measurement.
{"material": "amorphous La₇₀Al₁₅Zr₁₀Hf₅ oxide", "nominal_atomic_percent": {"Al": 5.83, "Hf": 1.94, "La": 27.18, "O": 61.17, "Zr": 3.88}, "how_its_cells_were_made": "The learned potential PET-MAD-S 1.6 cooled 6 melts of about 103 atoms (starting temperature 3600 to 4000 K) at 79 to 87 K/ps, with its pressure corrected to DFT's, to 45% of their starting temperature, and then to 300 K in a few ps. VASP, in r²SCAN+rVV10 without spin, then relaxed each glass's atoms and volume at 0 K. Springs kept the hot anions from pairing. So fast a quench leaves more disorder than a real glass has, and the composition may really crystallise or unmix.", "cells": 6, "density": {"method": "The volume that VASP's r²SCAN+rVV10 gave after the learned potential's quench.", "known_error": "It was 4% from the measured density (root mean square) in 45 oxide glasses and dense films.", "g_per_cm3": 6.02}, "thermal_conductivity": {"method": "Calculated by the harmonic theory of Allen and Feldman, in r²SCAN+rVV10 without spin, by our plane-wave PAW DFT code. That relaxed each cell's atoms again at its volume, to 0.003 eV/Å, and found its force constants by perturbation theory, at 500 eV and Γ. They were interpolated to 4×4×4 wavevectors, with the long-ranged forces of the Born charges. A mode's diffusivity sums its couplings to the others by the heat flux, and we gave that sum's delta function a Gaussian's standard deviation of 0.86 to 0.88 meV, which is four spacings of the lower half of the modes. The modes have Bose–Einstein statistics, and the structure is frozen at every temperature. Anharmonicity, the long free paths of sound waves, any electrons' heat and a film's interfaces are left out.", "known_error": "It usually reads low, and it failed its check on films. For about 55 bulk oxide glasses at room temperature, it gave a median 0.8 of the measured value, and 0.65 to 1.1 for eight in ten. About a quarter of those were measured as diffusivities, which we multiplied by our own heat capacities. For 19 oxide and nitride films the median was 0.8 too, but that range was 0.5 to 1.6, and it predicted the changes between one laboratory's films no better than assuming none. In–Zn and In–Ga–Zn oxides read 0.45 to 0.75, and no oxide of Hf or Zr could be checked. Other temperatures are nearly unchecked, and the cold values can be much lower still, as Si₃N₄'s was at 100 K.", "numerical_tests": "In tests on three to fourteen oxide cells each, other k-points, a higher cutoff or HSE06 moved the value at 300 K by under 2%. Twice the atoms moved Al₂O₃'s by 2%, and SiO₂'s by −1 ± 8%. VASP's force constants, with our own sum, agreed within 3% in two cells.", "cautions": ["Some of these results are doubtful; see the notes after them."], "at_300_k_w_per_m_k": 0.75, "its_standard_error_over_the_cells": 0.01, "by_cell_at_300_k_w_per_m_k": {"1": 0.739, "2": 0.742, "3": 0.78, "4": 0.741, "5": 0.792, "6": 0.705}, "thermal_diffusivity_at_300_k_mm2_per_s": 0.345, "by_temperature_w_per_m_k": {"100 K": 0.421, "150 K": 0.559, "200 K": 0.65, "250 K": 0.71, "300 K": 0.75, "400 K": 0.797, "500 K": 0.822, "600 K": 0.837}, "notes_on_the_results": {"cautions": ["In cell 5, the Bragg reflections are near or over our limit for a glass, so there may be some crystalline order.", "In cell 1, some interpolated modes away from Γ are imaginary, and are left out."]}}, "minimum_thermal_conductivity": {"method": "Cahill and Pohl's formula, for comparison, with the speeds of sound from Voigt's averages of VASP's r²SCAN+rVV10 elastic constants. For those a learned potential proposed how the ions follow a strain.", "known_error": "For about 75 oxides and nitrides, the value at 300 K was a median 1.0 times the measured one, and 0.7 to 1.6 for eight in ten. Such cells' Young's moduli average about a fifth under the measured ones, so the speeds are probably a tenth low.", "longitudinal_and_transverse_speeds_km_per_s": [4.61, 2.36], "at_300_k_w_per_m_k": 0.77, "at_high_temperature_w_per_m_k": 0.84}, "thermodynamics": {"method": "Our harmonic sums over the same r²SCAN+rVV10 modes of our DFT code, at constant volume.", "known_error": "They weren't checked against measurements. They leave out anharmonicity, expansion, the glass transition and the configurational entropy.", "heat_capacity_j_per_g_k": {"100 K": 0.174, "150 K": 0.248, "200 K": 0.3, "250 K": 0.336, "300 K": 0.361, "400 K": 0.391, "500 K": 0.408, "600 K": 0.418}, "vibrational_entropy_at_300_k_j_per_k_and_mole_of_atoms": 23.9, "zero_point_energy_mev_per_atom": 57.0}, "vibrations": {"method": "Our sums over the same harmonic r²SCAN+rVV10 modes and Allen–Feldman diffusivities of our DFT code, with the cells pooled. A participation ratio is 1 where all atoms share a mode's energy equally.", "known_error": "They weren't checked against measurements. In four cells of various glasses, VASP's wavenumbers agreed within about 5 cm⁻¹ (root mean square). So small a cell describes the lowest band poorly, and overstates a localised mode's participation ratio.", "columns": ["per cent of the modes", "their mean diffusivity in mm²/s", "per cent of the conductivity at 300 K", "their mean participation ratio at Γ", "per cent of the infrared intensity at Γ, by the Born charges of every cell"], "by_wavenumber_per_cm": {"0 to 50": [3.0, 0.713, 7.6, 0.2, 0.5], "50 to 100": [10.8, 0.478, 18.2, 0.24, 1.7], "100 to 150": [11.8, 0.412, 16.8, 0.3, 4.3], "150 to 200": [10.6, 0.325, 11.6, 0.39, 9.8], "200 to 250": [9.4, 0.257, 7.8, 0.41, 13.0], "250 to 300": [9.6, 0.285, 8.5, 0.36, 18.0], "300 to 350": [9.0, 0.317, 8.3, 0.35, 15.9], "350 to 400": [7.5, 0.319, 6.6, 0.36, 8.9], "400 to 450": [6.1, 0.296, 4.6, 0.33, 5.8], "450 to 500": [5.0, 0.316, 3.7, 0.32, 4.2], "500 to 550": [4.7, 0.303, 3.0, 0.28, 3.9], "550 to 600": [3.2, 0.277, 1.8, 0.21, 2.6], "600 to 650": [1.8, 0.164, 0.5, 0.12, 2.1], "650 to 700": [2.3, 0.098, 0.4, 0.11, 2.3], "700 to 750": [2.3, 0.096, 0.3, 0.09, 2.9], "750 to 800": [1.7, 0.09, 0.2, 0.07, 2.1], "800 to 850": [1.0, 0.063, 0.1, 0.05, 1.5], "850 to 900": [0.3, 0.023, 0.0, 0.03, 0.4]}}, "dielectric_response": {"method": "Perturbation theory in r²SCAN+rVV10 by our DFT code, on a shifted 2×2×2 mesh, with the ions' part from the harmonic modes at Γ. One soft mode can dominate that part in a cell, so these are medians over every cell.", "known_error": "These weren't themselves checked against measurements. In 356 oxide cells both constants were a median 2% above those of a method in VASP, whose static constant erred by about 25% against measured oxides. That one was 1.6 to 1.8 times too high for five of nine films with much La or Zr, and only 0.4 to 0.6 of the four highest measured constants, those of Nb₂O₅, SrTa₂O₆, LaLuO₃ and a bismuth borate.", "electronic_dielectric_constant": 4.14, "static_dielectric_constant": 26.5, "mean_born_charges_e": {"Al": 2.67, "Hf": 4.73, "La": 4.07, "O": -2.52, "Zr": 4.86}}, "run_times": ["r²SCAN+rVV10 relaxation, perturbation theory with a field and Allen–Feldman sums in our DFT code, 6 runs (103 atoms): 744 to 824 s each on 16 vCPUs (AMD EPYC)."]}